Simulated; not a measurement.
{"what": "The least recoil energy that knocks HfCl off a surface, as in sputtering and in the ion step of plasma atomic layer etching", "surface": "amorphous HfO₂ with 6.7 OH per nm², then modified (OH replaced by Cl: 4 in the cell, or 3.3 per nm²)", "kick": "It's given to the group HfCl, led by its Hf, with ligands that it shared with its neighbours, along the outward normal. All its atoms get the same velocity, whereas a real collision usually hits one. Of a recoil of the Hf alone, only 83% would be the motion of the group as a whole, so its threshold could be quite different.", "series": "Other records change the material, its ending, the modifier, its coverage, the kicked atoms or the angle.", "method": "Born–Oppenheimer molecular dynamics in plane-wave PAW DFT, with r²SCAN in VASP, a cutoff of 400 eV and no dipole correction. It has Γ alone, Gaussian smearing of 0.08 eV, whose free energy it follows, and the PAW files Cl, H, Hf_pv and O.", "search": "The kicked atoms are given one common velocity, and the rest start still, at 0 K. Velocity Verlet moves them on VASP's forces, with no thermostat and a time step that keeps each move under about 0.1 Å. As bonds stretch, the electrons are solved again from spin-polarised starts, and a lower state is taken. A trial near the threshold then goes back to about where that state became the lower. The energy that it still gains is added to the outward motion of the kicked atoms and their ligands. A trial ends once the leading atom has turned back, or has come clear, with whatever it carries, by 2.5 Å more than the covalent radii's sum and at least 4 Å, or by 0.8 Å less once it's over the whole slab and pulled by under 0.2 eV/Å. One that does neither in 1.6 ps or 700 steps (or in twice that, if it was then still rising), or that nears the slab's next image, counts as not leaving. One that is clear counts as leaving if it has energy to spare. That is its kinetic energy along the normal, less the binding that remains and the numerical drift of the total energy, of which a hot molecule, or one with atoms that weren't kicked, is charged only its rise's share. The binding comes from the slab and the fragment calculated apart, each neutral and as it stands. Kicks are tried until one that takes it off and one that doesn't lie within 6%. That assumes that a stronger kick never does less, which can fail where the atom runs into others or can take them with it. Where that seemed likely, a weaker kick was tried too.", "limits": "This is one site and one direction, and counts only the first flight. What leaves is taken to be neutral, and the electrons stay in their lowest state that was found. Their total spin is free to change, which a real flight may be too quick for, and would then cost more. There are no vibrations, which would spread the threshold, and no spin–orbit coupling, which would lower it for a heavy open-shell atom. It isn't the ion energy at which sputtering begins, since an ion passes on only part of its energy, and that has to be turned outwards.", "check_against_measurements": "Three thresholds in r²SCAN were checked against electron-beam damage. A threshold's largest part is the energy to free an atom, which was checked by 24 elements' cohesive energies, without zero-point or spin–orbit terms. In r²SCAN those are a mean of 0.36 eV (6%) off, and the differences between elements 0.51 eV (25%), of which 94% have the right sign. The three thresholds meet the marks that were set beforehand, and those differences miss theirs, of 20%. Neither check has a surface of this sort, so it's unchecked.", "slab": "Hf₂₈Cl₄H₁₀O₅₉, over 119 Å². The slab was cut from a glass that the learned potential PET-MAD-S 1.6 quenched from the melt, and that r²SCAN+rVV10 relaxed to zero stress. Its lower part is held, and carries three split water molecules. That potential placed the water, and annealed the slab, and r²SCAN+rVV10 then chose among several forms. Of the surface before its modification: This is one patch of 1.2 nm² of one glass, whose sites differ from each other and from other patches'. The modified layer is the lowest, in r²SCAN+rVV10 in our DFT code, of those that learned potentials proposed after 5,246 trial structures. A plasma leaves a layer that is less ordered, and often thicker. Its lattice is r²SCAN+rVV10's, from our DFT code. Its free atoms were relaxed in r²SCAN in VASP, to a largest force of 0.04 eV/Å.", "threshold_in_r²SCAN": {"eV": 21.8, "between_eV": [21.21, 22.38], "found": "as the middle of those two kicks, to within 2.7%", "the_Hf_leaves_just_above_it_as": "HfClO(OH)"}, "doubts": ["Some of these results are doubtful; see the notes after them."], "the_kicked_atoms": {"about": "In r²SCAN, before the kick. Bonds are judged by distance, up to 1.25 times the covalent radii's sum, but none is counted between a compound's cations, and only one for an H on a non-metal. Bader's charges scatter by about 0.1 e between like atoms.", "kicked_mass_Da": 213.9, "depth_of_the_Hf_under_the_highest_atom_Å": 4.18, "bonds_to_the_rest_Å": {"Hf–O": [1.95, 2.0, 2.06, 2.17, 2.44], "Cl–Hf": [2.92]}, "bonds_within_the_group_Å": {"Hf–Cl": [2.46]}, "Bader_charges_e": {"the_kicked_Hf": 2.55, "the_whole_group": 1.86, "mean_of_the_atoms_that_hold_it": {"Hf": 2.58, "O": -1.29}}, "the_slab's_gap_on_these_k_points_eV": 4.26}, "frozen_removal_energy": {"about": "The energy to take the kicked atoms far away with every atom frozen, theirs and the slab's, as single points on the r²SCAN structure. The slab and the free atoms are each neutral, and each the lowest that a few starting spins led to. The other methods start from r²SCAN's electronic states, and only rVV10 has long-range dispersion. Nothing relaxes, so it's more than a desorption energy.", "eV": {"r²SCAN": 19.59, "r²SCAN+rVV10": 20.04, "PBEsol": 19.49, "RPBE": 17.29, "HSE06": 19.48}, "the_methods": "agree that it costs energy", "spread_eV": 2.75, "spread_%_of_r²SCAN's": 14.0, "moments_in_r²SCAN_μB": {"free HfCl": 1, "the slab that is left": 3.0}}, "trials_in_r²SCAN": [{"kick_eV": 18.07, "outcome": "the Hf turned back", "after_fs": 276, "steps_calculated": 184, "highest_rise_of_the_group's_centre_Å": 3.78, "drift_of_the_total_energy_%_of_the_kick": 2.9}, {"kick_eV": 20.11, "outcome": "HfCl₂O(OH) hadn't come clear when the time ran out, though any bonds to the slab were stretched far or broken", "after_fs": 521, "steps_calculated": 701, "highest_rise_of_the_group's_centre_Å": 4.92, "drift_of_the_total_energy_%_of_the_kick": 9.3}, {"kick_eV": 21.21, "outcome": "HfCl₂O(OH) comes clear, but would fall back", "after_fs": 628, "steps_calculated": 893, "highest_rise_of_the_group's_centre_Å": 5.73, "kinetic_energy_along_the_normal_eV": 0.0, "binding_that_remains_eV": 2.93, "spare_eV": -3.1, "gained_by_changes_of_spin_state_eV": 0.02, "drift_of_the_total_energy_%_of_the_kick": 11.3}, {"kick_eV": 22.38, "outcome": "HfClO(OH) leaves", "after_fs": 315, "steps_calculated": 291, "highest_rise_of_the_group's_centre_Å": 5.78, "binding_that_remains_eV": 0.23, "spare_eV": 0.09, "drift_of_the_total_energy_%_of_the_kick": 4.6}, {"kick_eV": 24.91, "outcome": "HfClO₂ leaves", "after_fs": 313, "steps_calculated": 218, "highest_rise_of_the_group's_centre_Å": 7.18, "kinetic_energy_along_the_normal_eV": 2.49, "binding_that_remains_eV": 0.94, "spare_eV": 1.29, "gained_by_changes_of_spin_state_eV": 0.03, "drift_of_the_total_energy_%_of_the_kick": 2.8}, {"kick_eV": 26.28, "outcome": "HfClO₂ leaves", "after_fs": 279, "steps_calculated": 197, "highest_rise_of_the_group's_centre_Å": 7.17, "kinetic_energy_along_the_normal_eV": 3.75, "binding_that_remains_eV": 1.57, "spare_eV": 1.89, "drift_of_the_total_energy_%_of_the_kick": 2.7}, {"kick_eV": 27.73, "outcome": "HfClO₂ leaves", "after_fs": 259, "steps_calculated": 185, "highest_rise_of_the_group's_centre_Å": 7.23, "kinetic_energy_along_the_normal_eV": 5.08, "binding_that_remains_eV": 1.51, "spare_eV": 3.25, "gained_by_changes_of_spin_state_eV": 0.02, "drift_of_the_total_energy_%_of_the_kick": 2.7}], "the_slowest_flight_that_left": {"about": "In r²SCAN, after the kick of 22.38 eV. The rise, the kinetic energy and the pull are along the normal, for the centre of mass of the kicked atoms with any ligands that hung on them, less any that have broken away. Their moment is that within the PAW spheres, which hold only part of it.", "columns": ["fs", "rise_Å", "kinetic_energy_eV", "the_cell's_potential_energy_eV", "pull_back_eV_per_Å", "moment_μB"], "rows": [[11.8, 0.52, 19.9, 2.26, 7.98, 0.0], [25.3, 1.05, 14.87, 6.2, 10.18, 0.0], [38.8, 1.51, 10.38, 8.8, 9.11, 0.0], [56.8, 2.01, 7.77, 9.78, -0.83, 0.0], [76.3, 2.53, 7.54, 10.25, 3.25, 0.0], [95.8, 3.01, 5.93, 12.38, 2.21, 0.0], [118.3, 3.51, 5.27, 13.38, 2.03, 0.0], [143.8, 4.02, 3.67, 14.39, 1.29, 0.0], [173.8, 4.51, 2.15, 15.78, 2.34, 0.0], [211.3, 5.01, 1.33, 16.94, 3.74, 0.0], [268.95, 5.5, 0.58, 16.8, 2.61, 0.0]], "hardest_pull_eV_per_Å": 10.21, "at_a_rise_of_Å": 1.11, "as_HfClO(OH)_comes_clear": {"angle_from_the_normal_deg": 40, "kinetic_energy_of_its_sideways_motion_eV": 0.38, "kinetic_energy_of_its_rotation_and_vibration_eV": 1.57, "kinetic_energy_of_the_slab_eV": 5.05, "largest_move_of_an_atom_of_the_slab_Å": 1.77}}, "tests_of_the_method": {"The frozen removal energy in r²SCAN on a shifted 2×2 mesh": {"eV": 19.6, "difference_eV": 0.0, "difference_%": 0.0}, "The frozen removal energy in r²SCAN with harder or semicore PAW files at 600 eV": {"eV": 19.45, "difference_eV": -0.15, "difference_%": -0.7}}, "structure": {"about": "In Å, with atoms counted from 0.", "cell": [[11.045, 0.0, 0.0], [-0.301, 10.819, 0.0], [0.0, 0.0, 27.3]], "symbols": ["O", "O", "O", "Hf", "Hf", "O", "O", "O", "Hf", "O", "Hf", "Hf", "O", "O", "O", "O", "O", "Hf", "O", "Hf", "Hf", "O", "O", "O", "O", "O", "O", "Hf", "O", "O", "Hf", "O", "Hf", "Hf", "O", "Hf", "O", "O", "O", "Hf", "O", "H", "H", "O", "H", "H", "O", "H", "H", "O", "Hf", "O", "O", "O", "O", "O", "Hf", "Hf", "O", "O", "Hf", "O", "O", "Hf", "O", "O", "O", "O", "Hf", "O", "Hf", "O", "Hf", "O", "O", "O", "O", "Hf", "Hf", "Hf", "Hf", "O", "O", "O", "Hf", "O", "O", "Hf", "O", "Cl", "O", "O", "O", "O", "H", "H", "H", "Cl", "Cl", "Cl", "H"], "positions": [[4.261, 1.958, 4.916], [9.528, 8.735, 4.066], [10.165, 4.413, 4.75], [1.026, 4.792, 4.981], [-0.088, 9.996, 4.558], [4.146, 7.474, 2.655], [6.901, 8.256, 4.61], [1.971, 3.436, 3.627], [3.057, 7.979, 4.209], [5.046, 4.194, 6.951], [2.333, 1.742, 4.914], [5.618, 2.347, 6.356], [9.872, 0.572, 5.287], [7.57, 2.533, 5.751], [1.544, 9.102, 3.87], [0.983, 5.385, 6.872], [2.018, 6.307, 4.3], [8.725, 8.243, 5.782], [9.403, 6.454, 6.39], [8.717, 4.309, 6.109], [5.617, 9.168, 6.042], [10.53, 9.066, 6.431], [4.279, 2.08, 8.061], [5.564, 0.263, 6.567], [1.72, 0.124, 5.932], [3.958, 7.954, 6.117], [6.887, 7.56, 6.973], [8.797, 1.012, 6.78], [7.66, 9.826, 6.836], [9.74, 2.813, 7.216], [-0.152, 6.857, 7.828], [7.726, 4.499, 7.956], [0.732, 10.249, 7.7], [0.517, 3.438, 7.92], [1.548, 3.061, 6.13], [6.206, 5.764, 7.69], [1.466, 8.172, 7.661], [6.846, 1.814, 8.203], [5.192, 9.052, 8.168], [3.387, 7.977, 8.179], [6.962, 5.309, 5.578], [6.879, 6.044, 4.958], [6.892, 8.544, 3.691], [1.034, 0.885, 3.479], [0.503, 1.544, 3.021], [2.618, 3.776, 3.006], [4.565, 9.685, 4.312], [4.377, 10.627, 4.22], [3.936, 6.808, 2.0], [4.172, 6.153, 8.348], [4.034, 3.969, 8.833], [9.362, 8.091, 8.776], [9.952, 0.177, 8.269], [10.297, 5.084, 8.631], [5.813, 4.35, 9.604], [2.808, 10.218, 8.564], [5.185, 0.342, 8.65], [7.336, 8.7, 8.736], [0.968, 1.467, 8.311], [3.819, 2.811, 10.613], [7.43, 3.176, 9.574], [-0.044, 3.142, 10.086], [0.394, 6.922, 9.957], [4.455, 5.165, 12.935], [6.747, 6.86, 9.403], [0.444, 9.84, 9.721], [4.463, 0.206, 10.588], [6.687, 10.446, 9.527], [10.771, 1.057, 9.986], [8.314, 4.69, 10.805], [10.318, 5.118, 10.609], [8.84, 1.753, 10.267], [2.312, 10.163, 10.622], [2.059, 4.051, 9.188], [6.495, 1.883, 10.99], [7.872, 8.637, 10.866], [2.975, 8.157, 10.222], [10.046, 8.551, 10.673], [7.468, 6.538, 11.214], [7.893, 0.224, 11.147], [4.751, 1.755, 11.945], [1.667, 1.153, 10.882], [9.559, 10.466, 11.288], [0.942, 5.058, 11.71], [1.847, 3.221, 11.163], [9.479, 6.797, 11.614], [3.479, 5.354, 11.191], [2.06, 6.739, 11.339], [6.081, 6.161, 12.511], [11.137, 2.515, 12.964], [5.632, 3.416, 12.956], [11.985, 8.613, 11.957], [3.021, 6.831, 13.154], [3.145, 3.189, 12.934], [2.691, 2.975, 13.765], [6.591, 3.505, 12.884], [11.95, 8.921, 12.874], [6.724, 0.078, 13.302], [3.297, -0.076, 13.173], [4.214, 5.187, 15.331], [2.912, 7.225, 14.026]], "held_atoms": [0, 1, 2, 3, 4, 5, 6, 7, 8, 9, 10, 11, 12, 13, 14, 15, 16, 17, 18, 19, 20, 21, 22, 23, 24, 25, 26, 27, 28, 29, 30, 31, 32, 33, 34, 35, 36, 37, 38, 39, 40, 41, 42, 43, 44, 45, 46, 47, 48], "kicked_atoms": [79, 97], "direction_of_the_kick": [0, 0, 1], "moves_of_over_0.2_Å_by_the_end_of_the_trial_at_22.38_eV": {"O 51": [0.13, -0.13, -0.13], "O 54": [0.07, -0.21, -0.01], "O 59": [0.12, -0.15, 0.2], "O 61": [0.21, -0.15, 0.32], "O 62": [0.18, -0.11, -0.06], "Hf 63": [0.37, -0.53, -0.06], "O 66": [0.23, 0.02, 0.15], "Hf 70": [-0.02, -0.27, 0.06], "Hf 72": [0.26, -0.16, 0.04], "O 74": [0.54, 0.62, 5.6], "O 75": [0.36, -0.13, -0.15], "Hf 77": [0.23, -0.31, -0.12], "Hf 78": [0.21, -0.07, 0.0], "Hf 79": [0.52, 0.84, 5.86], "Hf 80": [-0.63, -0.2, 0.37], "O 81": [0.4, -0.08, 0.43], "O 82": [-1.81, -0.33, 5.27], "O 83": [-0.04, -0.09, 0.24], "O 85": [0.24, -0.19, 0.04], "O 86": [-0.02, -0.39, 0.23], "Hf 87": [0.12, -0.21, 0.15], "O 88": [0.33, -0.41, -0.12], "Cl 89": [-1.03, -1.41, -0.28], "O 90": [-0.12, -0.62, -0.07], "O 92": [0.28, -0.23, -0.02], "O 93": [-0.32, -0.3, 0.36], "H 94": [-0.07, 0.27, 0.41], "H 95": [-0.29, -1.03, 3.48], "Cl 97": [3.13, 1.51, 5.34], "Cl 98": [0.1, -0.66, 0.18], "Cl 99": [0.16, -0.42, -0.1], "H 100": [0.48, -0.09, -0.1]}}, "notes_on_the_results": {"doubts": ["At 21.21 eV, HfCl₂O(OH) came clear with no moment, though it has an odd number of electrons when neutral. So it's probably an ion there, and the binding that remains, 2.93 eV (14% of the kick), includes the cost of making it neutral. As an ion, it may leave after a weaker kick."]}, "run_times": ["r²SCAN relaxation in VASP (101 atoms): 670 s on 32 vCPUs (AMD EPYC).", "single point in VASP (r²SCAN), 11 runs (95 to 101 atoms): 161 to 1,104 s each on 32 vCPUs (AMD EPYC, Intel Xeon).", "single points of a free atom or molecule in VASP, in several spin states (r²SCAN), 7 runs (2 to 6 atoms): 169 to 412 s each on 16 vCPUs (AMD EPYC, Intel Xeon).", "a leg of a r²SCAN trajectory in VASP, 34 runs (101 atoms): 337 to 5,057 s each on 32 vCPUs (AMD EPYC, Intel Xeon).", "single points in VASP (r²SCAN, r²SCAN+rVV10, PBEsol, RPBE), 2 runs (99 to 101 atoms): 111 to 487 s each on 32 vCPUs (AMD EPYC, Intel Xeon).", "single points of a free atom or molecule in VASP, in several spin states (r²SCAN, r²SCAN+rVV10, PBEsol, RPBE) (2 atoms): 250 s on 16 vCPUs (Intel Xeon).", "r²SCAN single point in VASP, with Bader's charges by critic2 (101 atoms): 164 s on 32 vCPUs (Intel Xeon).", "single points in VASP (r²SCAN, HSE06), 2 runs (99 to 101 atoms): 708 to 2,001 s each on 32 vCPUs (AMD EPYC, Intel Xeon).", "single points of a free atom or molecule in VASP, in several spin states (r²SCAN, HSE06) (2 atoms): 374 s on 16 vCPUs (AMD EPYC)."]}